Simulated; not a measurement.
{"formula": "CaCO3", "space_group": "P-1", "property": "large polarons", "method": {"name": "r²SCAN, by Fröhlich's model and Feynman's solution of it, from the band masses, the Born charges and the vibrations at Γ", "program": "dft", "known_error": "In our tests on six simple semiconductors and halides, the electrons' coupling lay within 20% of the value that follows from measurements in five (listed by Devreese, arXiv:cond-mat/0004497) and was half of it in CuCl (whose measured phonon we took from memory), and holes, edges of d or f bands and compounds of Pb, Bi or Po weren't tested."}, "notes": ["Masses are in electron masses, at the polar phonons' energy from each band edge, and α is the Fröhlich coupling. The model leaves out short-range forces, which can trap a carrier whatever its α.", "Here k is in the reciprocal vectors of the cell that is given.", "The remaining notes are on the crystal's structure and ground state.", "The gap in r²SCAN is typically 20 to 30% too narrow, by our tests."], "caution": "Some of these results are doubtful; see the notes after them.", "values": {"electron_frohlich_coupling": 6.2, "electron_polaron_binding_meV": null, "electron_polaron_mass_m_e": null, "hole_frohlich_coupling": 7.65, "hole_polaron_binding_meV": null, "hole_polaron_mass_m_e": null, "mean_longitudinal_polar_phonon_meV": 58}, "structure": {"cell": {"a": 6.211, "b": 6.416, "c": 6.429, "alpha": 94.12, "beta": 105.74, "gamma": 106.44}, "sites": [["Ca", "2i", 0.0409, 0.2642, 0.3273], ["Ca", "2i", 0.4521, 0.8081, 0.222], ["C", "2i", 0.0105, 0.2408, 0.7767], ["C", "2i", 0.4795, 0.2691, 0.2649], ["O", "2i", 0.0431, 0.7717, 0.0467], ["O", "2i", 0.0837, 0.6494, 0.3629], ["O", "2i", 0.1422, 0.1372, 0.7227], ["O", "2i", 0.3802, 0.1372, 0.3802], ["O", "2i", 0.389, 0.7958, 0.8329], ["O", "2i", 0.438, 0.45, 0.2477]], "relaxed_in": "r²SCAN", "starting_structure": "a calculated one from the Materials Project"}, "ground_state": {"method": "r²SCAN", "program": "dft", "energy_above_hull_meV_per_atom": 0, "magnetic_order": "none"}, "notes_on_the_results": {"notes": ["ε∞ is 2.73 and ε₀ is 8.06, and 1/ε∞ − 1/ε₀, as a mean over directions, is 0.244. The longitudinal polar modes that screen most lie between 28 and 196 meV. One mean stands for them only roughly.", "Electrons, at a point near k = (0.12, 0.23, 0.33): the conductivity mass is 2.4, and α uses ⟨√m⟩² = 2.4. Summed over the polar modes, α is 6.20, and with a mean phonon of 57 meV the length √(ħ/2mω) is 5.2 Å. The polaron is bound by 400 meV, and its mass is 20. The polaron's binding and mass count as no value, since so strongly coupled a carrier may well trap itself and hop, which a large polaron's model doesn't describe. Another valley at a point near k = (0.5, 0, −0.5), 0.08 eV further from the gap, is left out.", "Holes, at Γ: the conductivity mass is 2.6, and α uses ⟨√m⟩² = 3.4. Summed over the polar modes, α is 7.65, and with a mean phonon of 55 meV the length √(ħ/2mω) is 4.5 Å. The polaron is bound by 502 meV, and its mass is 310. With the band's anisotropy, the coupling is taken to add to the polaron's mass as α = 10.09 would in a round band. By direction and band, the masses run from about 1.2 to 19 or more, so one mass stands for them only roughly. The polaron's binding and mass count as no value, since so strongly coupled a carrier may well trap itself and hop, which a large polaron's model doesn't describe."]}, "run_times": {"this_property": ["r²SCAN DFPT Γ-point phonons, permittivity and Born charges with their ground state (20 atoms, 48 k-points, further k-points of its own for the field's response): 39 s on 16 vCPUs (AMD EPYC).", "r²SCAN single point with band energies, 5 runs (20 atoms, 48 k-points): from 4 s (bands at 22 k-points) to 31 s (bands at 189 k-points) on 16 vCPUs, summing to 89 s.", "r²SCAN single point with band energies (20 atoms, 48 k-points, bands at 1 k-point): 16 s on 4 vCPUs (Intel Xeon).", "Together these used 35 vCPU-minutes."]}}